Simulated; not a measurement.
{"formula": "BaSr2O3", "space_group": "P-3m1", "property": "relaxed structure and formation energy", "method": {"name": "r²SCAN", "program": "dft", "known_error": "On oxides and halides in our tests, it missed measured formation enthalpies by 0.07 eV per atom and volumes by 1% on average. Its competing phases and elements may have used one too. Put on one zero, their energies agreed within 0.13 meV per atom in nine of ten, but about one magnetic run in fifty ended in another state."}, "notes": ["A learned potential took the relaxation's first steps, and DFT finished it. No distortion of lower symmetry was looked for, except any that an order of spins or orbitals brings, so the crystal may be unstable against one.", "The hull is built from a list of measured and predicted phases of these elements, in the same method. Most of those were relaxed by a learned potential and then loosely by DFT, which in a few left the potential's cell as it was.", "A label such as O1 counts that element's sites, in the structure's order.", "The formation energy is relative to bcc Ba, fcc Sr (ferromagnetic in r²SCAN, unlike the real metal; the moments lower that metal by about 8 meV per Sr atom) and O₂ molecules.", "Our list of phases has no other structure of this formula, so none was compared.", "The gap in r²SCAN is typically 20 to 30% too narrow, by our tests."], "values": {"formation_energy_eV_per_atom": -2.883, "energy_above_hull_meV_per_atom": 20, "cohesive_energy_eV_per_atom": 5.24, "band_gap_eV": 3.18, "gap_is_direct": true, "least_direct_gap_eV": 3.18, "density_g_per_cm3": 5.4, "volume_Å3_per_atom": 18.48, "magnetic_order": "none", "dimensions_of_bonding": 3, "is_polar": false, "nearest_neighbours_Å": {"Sr–O": 2.61, "Ba–O": 2.72}, "neighbours": {"Ba": "6 O at 2.72 Å [BaO₆ octahedron, angles 87 to 93°]", "Sr": "6 O at 2.61 Å [SrO₆ octahedron]", "O1": "6 Sr at 2.61 Å", "O2": "3 Sr at 2.61 Å and 3 Ba at 2.72 Å"}, "shortest_distances_of_other_pairs_Å": {"Sr–Sr": 3.64, "Ba–Ba": 3.73, "Ba–Sr": 3.8}, "lowest_mixture_of_other_formulas": [{"formula": "SrO", "space_group": "Fm-3m", "share_of_atoms": 0.667, "formation_energy_eV_per_atom": -2.976, "structure_is_from": "the Materials Project"}, {"formula": "BaO", "space_group": "Fm-3m", "share_of_atoms": 0.333, "formation_energy_eV_per_atom": -2.759, "structure_is_from": "the Materials Project"}], "energy_above_that_mixture_meV_per_atom": 20}, "structure": {"cell": {"a": 3.731, "c": 9.195}, "sites": [["Ba", "1a", 0, 0, 0], ["Sr", "2d", "1/3", "2/3", 0.3404], ["O", "1b", 0, 0, 0.5], ["O", "2d", "1/3", "2/3", 0.8189]], "relaxed_in": "r²SCAN", "before_relaxation": {"source": "a calculated one from the Open Quantum Materials Database", "space_group": "P-3m1", "cell": {"a": 3.724, "c": 9.159}, "sites": [["Ba", "1a", 0, 0, 0], ["Sr", "2d", "1/3", "2/3", 0.341], ["O", "1b", 0, 0, 0.5], ["O", "2d", "1/3", "2/3", 0.8171]]}}, "notes_on_the_results": {"notes": ["Through its 6 O, Ba shares edges with 6 Ba and 6 Sr, and corners with 6 Sr. Through its 6 O, Sr shares edges with 3 Ba and 9 Sr, and corners with 3 Ba and 3 Sr (Sr–O–Sr 180°).", "The relaxed crystal is itself among the listed phases, one from OQMD.", "No moments survive from a start with parallel spins.", "The band gap is direct, at M."]}, "run_times": {"relaxation_and_ground_state": ["The learned potential PET-MAD, first guess at the structure, which DFT may not use (6 atoms): 11 s on 4 vCPUs (Intel Xeon).", "r²SCAN single point, 2 runs (6 atoms): 4 s (72 k-points, spin-polarised) and 10 s (400 k-points) on 4 vCPUs (AMD EPYC 9R45).", "r²SCAN relaxation (6 atoms, 72 k-points, 4 steps): 3 s on 4 vCPUs (AMD EPYC 9R45).", "r²SCAN single point with band energies, 3 runs (6 atoms, 72 k-points): from 4 s (bands at 28 k-points) to 14 s (bands at 15 k-points) on 4 vCPUs (AMD EPYC), summing to 25 s.", "Together these used 3.5 vCPU-minutes."]}}